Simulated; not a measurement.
{"formula": "Ba2NpRuO6", "space_group": "Fm-3m", "property": "electric field gradients and quadrupole couplings", "method": {"name": "r²SCAN+U (U = 1 eV on Np)", "program": "dft", "known_error": "In our tests on 74 crystals, none a known magnet or with a U, 83 quadrupole couplings lay typically 10% from the measured ones, but small ones can be far off, and in four salts with nearly degenerate d orbitals Fe's Mössbauer splittings were mostly 1.6 to 3 times too large."}, "notes": ["The gradients are for atoms at rest. Vzz is the tensor's principal value of largest size. A coupling is the size of eQVzz/h, for the isotope's tabulated quadrupole moment Q (Stone, IAEA, INDC(NDS)-0833, 2021).", "Spin–orbit coupling is left out, which can move the gradients at and beside Np. In our tests it moved some heavy elements' by next to nothing, and Bi's in Bi₂Se₃ by over half.", "The gradients are those of the magnetic state, whose order, uneven filling of the orbitals or slight distortion can give a site a gradient or an asymmetry that the structure's symmetry forbids. Where it makes a site's atoms differ, the largest is given. An NQR line leaves out the hyperfine field of that order, which would split it.", "The remaining notes are on the crystal's structure and ground state.", "The ground state's moments on neptunium are the spins alone, without the orbital moments that spin–orbit coupling brings. The real moments on neptunium, and their order, may be quite different, or they may vanish.", "The magnetic orders were compared without spin–orbit coupling, which is strong on Ru, and can change which is lowest.", "r²SCAN+U can choose the wrong magnetic order, or give one to a crystal that really has none."], "caution": "The crystal's structure or ground state is in some doubt; see the notes after the results.", "structure": {"cell": {"a": 8.399}, "sites": [["Ba", "8c", 0.25, 0.25, 0.25], ["Np", "4a", 0, 0, 0], ["Ru", "4b", 0.5, 0.5, 0.5], ["O", "24e", 0.2614, 0, 0]], "relaxed_in": "r²SCAN+U (U = 1 eV on Np)", "starting_structure": "a calculated one from the Alexandria database"}, "values": {"sites": {"Ba": {"Vzz_1e21_V_per_m2": 0.0}, "Np": {"Vzz_1e21_V_per_m2": 0.0}, "Ru": {"Vzz_1e21_V_per_m2": 0.0}, "O": {"Vzz_1e21_V_per_m2": 4.68, "asymmetry": 0.0, "Vzz_axis": "along ⟨100⟩ (along its bonds to Np and Ru)", "isotope": "17O", "quadrupole_coupling_size_MHz": 2.89, "highest_NQR_line_MHz": 0.868}}}, "ground_state": {"method": "r²SCAN+U", "program": "dft", "energy_above_hull_meV_per_atom": 0, "magnetic_order": "ferrimagnetic"}, "notes_on_the_results": {"notes": ["Among the atoms of O, Vzz lies along 3 different directions.", "By Löwdin's projections, O's p orbital along the axis of Vzz holds 1.53 electrons, and the two across it 1.68 each on average. These counts move charge from anions to cations, so they compare only between sites with like neighbours, and to about 0.03 electron. In our tests an imbalance of under 0.2 electron followed the gradient poorly.", "The remaining notes are on the crystal's structure and ground state.", "The electrons with a U may settle in several states, and this is the lowest that a search found in this cell.", "The crystal comes out as a metal with its U, which suits insulators: a U favours moments, and an order of charges or orbitals that would open a gap can be missed."]}, "run_times": {"this_property": ["r²SCAN+U single point with electric field gradients, 2 runs (10 atoms, spin-polarised): 19 s (11×11×11 k-mesh) and 29 s (14×14×14 k-mesh) on 16 vCPUs (Intel Xeon).", "r²SCAN+U single point (10 atoms, 9×9×9 k-mesh, spin-polarised): 80 s on 4 vCPUs (Intel Xeon).", "Together these used 18 vCPU-minutes."]}}